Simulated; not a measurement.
{"material": "amorphous Al₅₄Zr₂₀Sr₁₆Y₁₀ oxynitride with 44% N", "family": "amorphous high-κ oxides", "design": {"base": "Al", "second": "Y", "second_percent": 10, "third": "Sr", "third_percent": 16, "fourth": "Zr", "fourth_percent": 20, "nitrogen": 44}, "nominal_atomic_percent": {"Al": 24.04, "N": 24.41, "O": 31.07, "Sr": 7.12, "Y": 4.45, "Zr": 8.91}, "method": "One cell of this glass, which learned potentials quenched from the melt and DFT then relaxed. One cell's values scatter about the glass's. Springs kept the hot anions from pairing. So fast a quench leaves more disorder than a real glass has, and the composition may really crystallise or unmix. VASP then calculated the cells in r²SCAN+rVV10 at one k-point, without spin. A cell counts as relaxed if no force is over 0.15 eV/Å. A learned potential proposes how the ions follow a strain or a field, and directions in which it slides are pinned. That can leave one cell's modulus a fifth too high. The moduli are Voigt's averages, an upper bound. Neighbours are counted within 1.32 times the cation's usual distance to its three nearest anions, and their means are over the cations. The mean bond length averages each kind of bond's median. The formation energy is from the elements' crystals and molecules, whose runs had their own cutoff and k-meshes, with no correction. The electrons' responses are plain r²SCAN's. The spectrum is of independent electrons on a finer mesh, with the empty bands raised by HSE06's shift. Tauc's line is fitted where α is 30,000 to 200,000 per cm, and no gap is given where it ends well below the cells' lowest transitions. The index is at 633 nm, from ε∞ in a finite field, with that spectrum's dispersion.", "check_against_measurements": {"summary": "Against measurements on dense films and bulk glasses of oxides and oxynitrides, this method's mean error, and its root-mean-square error in a change, were: density 1% low and 5% (45 cases); Young's modulus 18% low and 21% (29 cases); index 1% high and 3% (34 cases); dielectric constant κ 3% low and 37% (76 cases); Tauc gap 13% low and 23% (31 cases, and 1 with no value). Over amorphous materials of all sorts, they were 1% high and 2% for 50 bond lengths, and 1% high and 13% for 53 coordination numbers. No formation energy or thermal conductivity was compared.", "properties": {"density": {"bar": "met", "least_change_taken_as_resolved": "12%"}, "Young's modulus": {"bar": "missed, with an error in a change of 21% (23% among films), against a bar of 11% and 64% for predicting no change", "least_change_taken_as_resolved": "26%"}, "refractive index": {"bar": "missed, with an error in a change of 4.1% among films, against a bar of 3.5% and 19% for predicting no change", "least_change_taken_as_resolved": "7%"}, "dielectric constant κ": {"bar": "missed, with an error in a change of 37% (45% among films), against a bar of 15% and 90% for predicting no change", "least_change_taken_as_resolved": "57%"}, "Tauc gap": {"bar": "missed, with an error in a change of 23%, against a bar of 9% and 39% for predicting no change", "least_change_taken_as_resolved": "26%"}, "mean bond length": {"bar": "missed, with an error in a change of 2.7% among films, against a bar of 2% and 22% for predicting no change", "least_change_taken_as_resolved": "4%"}, "mean coordination number": {"bar": "missed, with an error in a change of 13% (15% among films), against a bar of 10% and 69% for predicting no change", "least_change_taken_as_resolved": "17%"}}}, "atoms_in_the_cell": {"Al": 24, "N": 24, "O": 31, "Sr": 7, "Y": 4, "Zr": 9}, "density_g_per_cm3": 4.099, "youngs_modulus_gpa": 130.654, "mean_coordination": 4.909, "mean_bond_length_angstrom": 2.134, "formation_energy_ev_per_atom": -2.488, "bulk_modulus_gpa": 100.478, "shear_modulus_gpa": 50.906, "failures": [], "structure_from_the_learned_potential": {"cubic_cell_side_angstrom": 10.984, "positions_angstrom": {"Al": [[3.945, 4.869, 10.296], [10.344, 9.9, 3.343], [9.481, 6.816, 1.381], [4.003, 7.84, 10.473], [3.668, 9.007, 2.075], [8.183, 0.144, 5.711], [3.201, 5.973, 1.88], [6.631, 6.234, 10.815], [0.079, 1.028, 0.317], [6.555, 6.218, 2.784], [9.188, 6.965, 9.214], [1.6, 3.692, 10.307], [10.23, 2.589, 4.789], [6.877, 3.171, 10.592], [3.101, 10.53, 10.774], [8.156, 8.633, 3.469], [0.06, 10.899, 5.912], [6.885, 8.882, 0.829], [4.305, 1.911, 9.345], [10.897, 7.732, 6.893], [8.639, 3.915, 2.208], [7.031, 2.178, 7.608], [5.818, 0.408, 0.681], [6.797, 7.809, 8.857]], "N": [[4.345, 10.402, 1.142], [1.425, 7.091, 7.78], [2.373, 5.103, 0.422], [10.466, 0.146, 1.897], [6.883, 9.61, 2.534], [7.156, 7.191, 4.262], [7.759, 0.468, 7.54], [2.376, 8.781, 10.206], [2.116, 5.473, 3.262], [8.954, 9.938, 4.545], [5.832, 8.086, 10.417], [7.523, 6.924, 1.306], [7.356, 10.608, 0.014], [10.414, 7.148, 10.653], [3.446, 0.368, 9.193], [8.907, 2.756, 3.577], [0.795, 4.603, 8.926], [4.035, 6.644, 5.72], [9.868, 8.276, 2.486], [5.679, 4.629, 10.824], [10.472, 0.199, 9.75], [3.75, 6.379, 9.299], [7.41, 3.519, 6.343], [7.553, 6.183, 9.25]], "O": [[4.783, 5.682, 2.779], [2.547, 2.679, 2.002], [5.944, 9.938, 5.512], [3.792, 7.47, 1.228], [0.754, 2.558, 3.844], [6.998, 1.004, 4.64], [3.664, 0.624, 4.067], [4.334, 8.802, 3.702], [9.925, 5.125, 1.975], [7.192, 4.599, 3.048], [4.842, 3.407, 4.529], [2.516, 4.223, 6.198], [1.167, 0.879, 6.907], [6.086, 1.284, 2.248], [0.426, 2.792, 0.286], [5.228, 2.178, 7.828], [3.178, 9.333, 7.001], [0.754, 10.383, 4.385], [7.682, 2.9, 9.082], [0.197, 6.711, 5.48], [10.926, 9.453, 6.928], [1.679, 0.276, 0.515], [3.265, 3.302, 9.684], [9.779, 1.173, 5.795], [8.022, 2.908, 0.908], [5.528, 1.893, 10.674], [9.733, 6.628, 7.575], [10.508, 3.847, 6.058], [5.785, 7.893, 7.418], [1.94, 9.208, 2.306], [8.395, 8.647, 8.879]], "Sr": [[10.102, 2.434, 8.135], [8.976, 5.679, 5.267], [4.815, 3.224, 1.937], [6.015, 4.939, 7.828], [1.906, 8.127, 4.475], [5.3, 10.394, 7.774], [3.211, 1.868, 6.094]], "Y": [[1.884, 0.662, 2.788], [0.388, 9.189, 0.717], [8.29, 0.782, 2.325], [1.592, 10.287, 8.376]], "Zr": [[0.881, 5.107, 6.92], [6.922, 3.023, 4.54], [5.576, 8.012, 5.21], [1.321, 6.522, 9.791], [8.558, 10.607, 9.325], [3.442, 7.451, 7.521], [1.091, 3.914, 2.33], [5.462, 10.772, 3.662], [3.6, 5.0, 4.642]]}}, "structure_relaxed_by_dft": {"cubic_cell_side_angstrom": 10.982, "positions_angstrom": {"Al": [[3.936, 4.872, 10.31], [10.341, 9.905, 3.336], [9.484, 6.813, 1.379], [3.999, 7.835, 10.477], [3.662, 9.0, 2.078], [8.158, 0.134, 5.699], [3.195, 5.973, 1.89], [6.621, 6.23, 10.808], [0.069, 1.023, 0.308], [6.557, 6.212, 2.776], [9.177, 6.958, 9.222], [1.601, 3.687, 10.327], [10.243, 2.586, 4.804], [6.87, 3.161, 10.597], [3.09, 10.522, 10.768], [8.156, 8.63, 3.461], [0.048, 10.906, 5.91], [6.901, 8.867, 0.818], [4.299, 1.917, 9.353], [10.904, 7.725, 6.905], [8.643, 3.92, 2.205], [7.026, 2.177, 7.606], [5.805, 0.402, 0.671], [6.794, 7.814, 8.857]], "N": [[4.323, 10.412, 1.153], [1.435, 7.093, 7.782], [2.356, 5.107, 0.43], [10.463, 0.144, 1.885], [6.885, 9.601, 2.517], [7.16, 7.184, 4.255], [7.73, 0.459, 7.522], [2.384, 8.785, 10.2], [2.112, 5.456, 3.274], [8.941, 9.955, 4.517], [5.828, 8.079, 10.42], [7.528, 6.922, 1.297], [7.345, 10.596, 0.002], [10.416, 7.144, 10.65], [3.445, 0.37, 9.191], [8.929, 2.768, 3.58], [0.813, 4.588, 8.923], [4.05, 6.63, 5.741], [9.863, 8.28, 2.479], [5.677, 4.623, 10.825], [10.462, 0.237, 9.714], [3.735, 6.376, 9.31], [7.417, 3.524, 6.354], [7.536, 6.178, 9.236]], "O": [[4.785, 5.687, 2.781], [2.541, 2.676, 1.995], [5.987, 9.936, 5.499], [3.781, 7.467, 1.229], [0.767, 2.546, 3.859], [6.991, 1.015, 4.624], [3.673, 0.607, 4.055], [4.343, 8.79, 3.7], [9.938, 5.121, 1.974], [7.188, 4.591, 3.028], [4.859, 3.404, 4.515], [2.532, 4.197, 6.184], [1.168, 0.882, 6.895], [6.09, 1.273, 2.232], [0.419, 2.787, 0.297], [5.224, 2.187, 7.836], [3.16, 9.338, 6.978], [0.744, 10.398, 4.38], [7.676, 2.879, 9.087], [0.223, 6.701, 5.492], [10.918, 9.45, 6.919], [1.662, 0.263, 0.497], [3.267, 3.298, 9.715], [9.762, 1.174, 5.8], [8.023, 2.909, 0.911], [5.527, 1.888, 10.672], [9.735, 6.631, 7.587], [10.522, 3.849, 6.06], [5.779, 7.924, 7.423], [1.939, 9.203, 2.321], [8.392, 8.649, 8.899]], "Sr": [[10.092, 2.482, 8.161], [8.98, 5.682, 5.301], [4.805, 3.208, 1.95], [5.98, 4.929, 7.833], [1.919, 8.179, 4.517], [5.285, 10.419, 7.747], [3.208, 1.848, 6.076]], "Y": [[1.893, 0.663, 2.773], [0.391, 9.17, 0.728], [8.299, 0.792, 2.319], [1.577, 10.302, 8.375]], "Zr": [[0.907, 5.099, 6.906], [6.942, 3.031, 4.538], [5.587, 8.01, 5.211], [1.318, 6.503, 9.783], [8.546, 10.62, 9.309], [3.455, 7.462, 7.534], [1.07, 3.912, 2.341], [5.477, 10.762, 3.642], [3.613, 4.993, 4.64]]}}, "run_times": ["melt and quench on the learned potential PET-MAD-S 1.6 (with VASP's single points, to correct its pressure), 6 runs (99 to 101 atoms): 8,037 to 12,166 s each on 4 vCPUs (AMD EPYC).", "r²SCAN+rVV10 relaxation in VASP, 6 runs (99 to 101 atoms): 272 to 902 s each on 16 vCPUs (AMD EPYC).", "r²SCAN response to a field in VASP, 4 runs (99 to 101 atoms): 920 to 1,903 s each on 16 vCPUs (AMD EPYC, Intel Xeon).", "r²SCAN+rVV10 force constants in VASP, 4 runs (99 to 101 atoms): 512 to 1,070 s each on 16 vCPUs (AMD EPYC, Intel Xeon).", "r²SCAN+rVV10 elastic constants in VASP, 6 runs (99 to 101 atoms): 648 to 1,499 s each on 16 vCPUs (AMD EPYC, Intel Xeon).", "HSE06 levels in VASP, 4 runs (99 to 101 atoms): 155 to 515 s each on 16 vCPUs (AMD EPYC, Intel Xeon).", "r²SCAN optical spectrum in VASP, 4 runs (99 to 101 atoms): 448 to 780 s each on 16 vCPUs (AMD EPYC, Intel Xeon)."]}